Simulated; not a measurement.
{"formula": "Ti4MoRu3", "space_group": "P4/mmm", "property": "electric field gradients and quadrupole couplings", "method": {"name": "r²SCAN", "program": "dft", "known_error": "In our tests on 74 crystals, 83 quadrupole couplings of various elements lay typically 10% from the measured ones, and within 25% four times in five, though small ones can be far off."}, "notes": ["The gradients are for atoms at rest. Vzz is the tensor's principal value of largest size. A coupling is the size of eQVzz/h, for the isotope's tabulated quadrupole moment Q (Stone, IAEA, INDC(NDS)-0833, 2021). A site's number counts its element's sites in the structure's order."], "caution": "Some of these results are doubtful; see the notes after them.", "structure": {"cell": {"a": 3.076, "c": 12.458}, "sites": [["Ti", "2g", 0, 0, 0.1295], ["Ti", "2g", 0, 0, 0.3763], ["Mo", "1c", 0.5, 0.5, 0], ["Ru", "1d", 0.5, 0.5, 0.5], ["Ru", "2h", 0.5, 0.5, 0.255]], "relaxed_in": "r²SCAN", "starting_structure": "a calculated one from the Alexandria database"}, "values": {"sites": {"Ti1": {"Vzz_1e21_V_per_m2": 0.13, "asymmetry": 0.0, "Vzz_axis": "along c", "isotope": "49Ti", "quadrupole_coupling_size_MHz": 0.791, "highest_NQR_line_MHz": 0.169}, "Ti2": {"Vzz_1e21_V_per_m2": 0.07, "asymmetry": 0.0, "Vzz_axis": "along c", "isotope": "49Ti", "quadrupole_coupling_size_MHz": 0.43, "highest_NQR_line_MHz": 0.092}, "Mo": {"Vzz_1e21_V_per_m2": 3.5, "asymmetry": 0.0, "isotope": "95Mo", "quadrupole_coupling_size_MHz": 1.86, "highest_NQR_line_MHz": 0.558}, "Ru1": {"Vzz_1e21_V_per_m2": -0.85, "asymmetry": 0.0, "isotope": "101Ru", "quadrupole_coupling_size_MHz": 9.47, "highest_NQR_line_MHz": 2.84}, "Ru2": {"Vzz_1e21_V_per_m2": -1.85, "asymmetry": 0.0, "isotope": "101Ru", "quadrupole_coupling_size_MHz": 20.5, "highest_NQR_line_MHz": 6.16}}}, "ground_state": {"method": "r²SCAN", "program": "dft", "energy_above_hull_meV_per_atom": 32, "magnetic_order": "none"}, "notes_on_the_results": {"notes": ["At Ti1, a coarser mesh of k-points changes the gradient by 24%.", "At Ti2, a coarser mesh of k-points changes the gradient by 37%.", "At Mo, Ru1 and Ru2, a coarser mesh of k-points may change the gradient by up to a quarter, or by 0.04 × 10²¹ V/m² where it is small."]}, "run_times": {"this_property": ["r²SCAN single point with electric field gradients (8 atoms, 3,528 k-points): 13 s on 16 vCPUs (AMD EPYC).", "r²SCAN single point with electric field gradients (8 atoms, 1,734 k-points): 27 s on 4 vCPUs (AMD EPYC).", "Together these used 5.3 vCPU-minutes."]}}